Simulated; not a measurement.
{"formula": "InMo6Se8", "space_group": "R-3", "property": "Bader charges", "method": {"name": "r²SCAN, with Bader's analysis of the density", "program": "our DFT code", "known_error": "In our tests on over 100 crystals, our DFT code's and VASP's mean charges of an element differed by 0.01 e in the median, and by about 0.3 e at most, in perchlorates, where our DFT code's match a calculation with all the electrons."}, "notes": ["Sites are numbered by element in the order of the structure's list, and are given only where an element's atoms differ by 0.05 e or more.", "A Bader charge is not an oxidation state: in a salt it's usually smaller, and in an alloy it also counts how the atoms share the space.", "Our own script averages the atoms' charges, and gives any maximum of the density on a bond between two like atoms of a non-metal or metalloid to those atoms.", "Electrons between the atoms, as in an electride, count as an atom's unless the density has a maximum there."], "values": {"mean_charges_e": {"In": 0.8, "Mo": 0.86, "Se": -0.74}, "charges_of_unlike_sites_e": {"Se1": -0.65, "Se2": -0.77}, "mean_basin_volumes_Å3": {"In": 24.9, "Mo": 14.2, "Se": 26.9}}, "structure": {"cell": {"a": 9.661, "c": 12.086}, "sites": [["In", "3a", 0, 0, 0], ["Mo", "18f", 0.0122, 0.1648, 0.4084], ["Se", "6c", 0, 0, 0.2437], ["Se", "18f", 0.0078, 0.3705, 0.2506]], "relaxed_in": "r²SCAN", "starting_structure": "a calculated one from the Materials Project"}, "ground_state": {"method": "r²SCAN", "program": "our DFT code", "energy_above_hull_meV_per_atom": 32, "magnetic_order": "none"}, "run_times": {"this_property": ["Our DFT code, r²SCAN single point with Bader charges (15 atoms, 250 k-points): 17 s on 16 vCPUs (AMD EPYC)."]}}